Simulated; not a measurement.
{"formula": "V6WAl2", "space_group": "P-31m", "property": "magnetic moments under pressure", "method": {"name": "r²SCAN, from cells of slightly less and more volume with the shape and atoms relaxed, at 0 K", "program": "dft", "known_error": "In our tests of r²SCAN on three strongly magnetic metals, the net moment's fall with pressure was within 12% of the measured one in two of them, but three times too small in YFe₂, and in 29 crystals whose d ln m/d ln V was 1 or more, another meta-GGA found no magnetic order in half, and typically differed by a factor of two in the rest."}, "notes": ["The values leave out spin–orbit coupling."], "caution": "The crystal's structure or ground state is in some doubt; see the notes after the results.", "values": {"log_moment_slope_with_log_volume": 16.1, "hydrostatic_bulk_modulus_GPa": 149}, "structure": {"cell": {"a": 7.503, "c": 2.599}, "sites": [["V", "6k", 0.3308, 0, 0.344], ["W", "1a", 0, 0, 0], ["Al", "2c", "1/3", "2/3", 0]], "relaxed_in": "r²SCAN", "starting_structure": "a calculated one from the Alexandria database"}, "ground_state": {"method": "r²SCAN", "program": "dft", "energy_above_hull_meV_per_atom": 120, "magnetic_order": "antiferromagnetic", "kind_of_order_is_decided_in_this_method": false}, "notes_on_the_results": {"notes": ["With 2% less and more volume (steps of 0.02 in ln V), and the shape and atoms relaxed, in the same magnetic order, the pressure changes by +3.21 and −2.74 GPa, which is a bulk modulus of 149 GPa. Each 1% of volume changes a by 0.33% and c by 0.35%.", "The integral of the spin density's size, which is 0.44 μB per atom, changes by −31.59% when squeezed and by +32.71% when stretched, so d ln m/d ln V is 16.07.", "The remaining notes are on the crystal's structure and ground state.", "The magnetic order is undecided, since the lowest states are too close to rank with confidence. DFT often gives a metal weak moments that the real one lacks, so this one's may not be real."]}, "run_times": {"this_property": ["r²SCAN relaxation in a fixed cell, 9 runs (18 atoms, 490 k-points, spin-polarised): from 23 s (2 steps) to 2.0 min (4 steps) on 16 vCPUs, summing to 11 min."]}}